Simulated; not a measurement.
{"material": "ScRu on diamond(110)", "family": "contacts to diamond", "design": {"semiconductor": "diamond", "face": "(110)", "contact": "ScRu", "termination": null}, "name": "ScRu on diamond(110)", "semiconductor": "diamond", "semiconductor_face": "(110)", "contact": "ScRu", "contact_structure": "relaxed from COD 1523180", "contact_space_group": "Pm-3m", "spin": "none, so any magnetic order is left out", "terminating_element": null, "segregated_element": null, "method": "Periodic cells of alternating semiconductor and contact, each with two interfaces and its own orientation of the contact, which takes the strain. The learned potential PET-MAD chose each cell's endings and arrangement. Our DFT code then relaxed all but the semiconductor's middle in r²SCAN (PAW, 480 eV). A barrier joins r²SCAN's Fermi level to the bulk's HSE06 band edges through the electrostatic potential in that middle, with spin–orbit coupling in the valence edge. It and the interface energy are means of the cell's two interfaces. The interface energy is against the bulk semiconductor and the strained contact, whose strain energy is the learned potential's, at the chemical potentials given, which are in the middle of any range that is left free, and against the pure element for any added atoms. That with no reservoir has each cell at the potentials that favour it least, of those that the two crystals allow. A relaxation has settled once its forces are under 0.12 eV/Å and the next step promises under 0.03 eV, or once they are under 0.35 eV/Å and two steps have gained under 0.03 eV.", "check_against_measurements": {"summary": "This method failed its comparison with measurements on such contacts. Against published hole barriers of 38 contacts on bare or terminated diamond, it was 0.62 eV off (root mean square), and 0.31 eV too high on average. The difference between two contacts or terminations was 0.66 eV off, which ties with the 0.67 eV of predicting none. Compounds and interface energies are unchecked. That comparison came before terminated faces were made to keep their order, and a rerun of most of those cases was no better. The calculated gap is 5.30 eV, against a measured 5.47 (as quoted by Baumann and Nemanich, Journal of Applied Physics 83, 2072, 1998). So these values are this method's, and aren't known to be a real contact's.", "properties": {}}, "notes": ["every interface is clean and at 0 K; the search lets the outer 3 to 4 Å of each crystal mix, which for a reactive metal can take up most or all of the contact, as that may be only 11 Å thick", "the search is short and can miss the lowest arrangement, and the barriers have no image lowering or band bending", "the k-mesh is shifted to leave out the zone's centre, so states at a band's very edge aren't sampled; a negative barrier means that the Fermi level lies in the band, and its size is rough", "VASP supplied the band edges' small steps from the k-mesh to the true extrema, and the spin–orbit shift"], "electron_barrier_eV": 4.16, "hole_barrier_eV": 1.13, "hse06_band_gap_eV": 5.3, "interface_energy_J_per_m2": 3.3, "interface_energy_with_no_reservoir_J_per_m2": 3.52, "values_are": "means over the cells", "cells_without_a_result": 0, "barrier_standard_error_eV": 0.1, "barrier_standard_error_is": "from the 0.14 eV by which such a contact's cells usually scatter", "chemical_potentials_against_the_elements_eV": {"C": 0.0, "Sc": -0.58, "Ru": -0.58}, "cells": [{"contact_face": "(110)", "contact_strains_percent": [-3.4, -3.4], "area_angstrom2": 26.9, "formula": "C72Ru12Sc12", "electron_barrier_eV": 4.15, "hole_barrier_eV": 1.14, "interface_energy_J_per_m2": 3.29, "k_mesh": [6, 4, 1], "largest_force_eV_per_angstrom": 0.254, "relaxation_settled": true, "thickest_mixed_layer_angstrom": 0.0, "contact_atoms": 24, "contact_atoms_over_3.6_angstrom_from_the_semiconductors": 16, "structure_from_the_learned_potential": {"lattice_angstrom": [[2.518, 3.561, 0.0], [-5.035, 3.561, 0.0], [2.517, -0.016, 29.378]], "species": ["Sc", "Sc", "Ru", "Ru", "Sc", "Sc", "Ru", "Ru", "C", "C", "C", "C", "C", "C", "C", "C", "C", "C", "C", "C", "C", "C", "C", "C", "C", "C", "C", "C", "C", "C", "C", "C", "C", "C", "C", "C", "C", "C", "C", "C", "C", "C", "C", "C", "C", "C", "C", "C", "C", "C", "C", "C", "C", "C", "C", "C", "C", "C", "C", "C", "C", "C", "C", "C", "C", "C", "C", "C", "C", "C", "C", "C", "C", "C", "C", "C", "C", "C", "C", "C", "Ru", "Ru", "Sc", "Sc", "Ru", "Ru", "Sc", "Sc", "Sc", "Sc", "Ru", "Ru", "Sc", "Sc", "Ru", "Ru"], "cartesian_positions_angstrom": [[-2.646, 6.922, -11.241], [-0.12, 5.14, -11.196], [-0.14, 2.472, -11.152], [-2.636, 4.246, -11.127], [-3.948, 5.167, -8.947], [-1.366, 3.396, -8.802], [1.069, 4.246, -8.765], [-1.318, 6.063, -8.714], [-1.256, 1.814, -6.975], [0.05, 2.68, -6.938], [-2.563, 2.621, -6.882], [-2.511, 6.146, -6.868], [-1.266, 5.364, -6.811], [1.262, 1.826, -6.807], [0.011, 3.581, -5.682], [-0.003, 0.027, -5.687], [-1.25, 0.9, -5.694], [-2.527, 3.57, -5.666], [-1.259, 4.408, -5.664], [-3.786, 4.44, -5.653], [-1.253, 1.782, -4.418], [0.009, 2.672, -4.413], [-2.524, 6.232, -4.411], [-2.52, 2.664, -4.404], [-1.263, 5.341, -4.405], [-3.776, 5.336, -4.386], [-2.518, 3.561, -3.147], [-1.259, 4.451, -3.147], [-2.518, 7.121, -3.147], [-3.777, 4.451, -3.147], [0.0, 3.561, -3.147], [-1.259, 0.89, -3.147], [-1.259, 5.341, -1.888], [-2.518, 2.67, -1.888], [-3.777, 5.341, -1.888], [-2.518, 6.231, -1.888], [-1.259, 1.78, -1.888], [0.0, 2.67, -1.888], [-2.518, 3.561, -0.629], [-1.259, 4.451, -0.629], [-2.518, 7.121, -0.629], [-3.777, 4.451, -0.629], [0.0, 3.561, -0.629], [1.259, 4.451, -0.629], [-1.259, 5.341, 0.629], [-2.518, 2.67, 0.629], [-3.777, 5.341, 0.629], [-2.518, 6.231, 0.629], [-1.259, 1.78, 0.629], [0.0, 2.67, 0.629], [-2.518, 3.561, 1.888], [-1.259, 4.451, 1.888], [-2.518, 7.121, 1.888], [-3.777, 4.451, 1.888], [0.0, 3.561, 1.888], [1.259, 4.451, 1.888], [-1.259, 5.341, 3.147], [-2.518, 2.67, 3.147], [-3.777, 5.341, 3.147], [-2.518, 6.231, 3.147], [-1.259, 1.78, 3.147], [0.0, 2.67, 3.147], [-2.51, 3.558, 4.39], [0.003, 3.558, 4.402], [-1.255, 4.454, 4.412], [1.258, 4.449, 4.409], [-3.765, 4.454, 4.408], [0.005, 0.005, 4.422], [-2.512, 2.668, 5.658], [0.005, 2.628, 5.667], [-1.263, 1.788, 5.669], [-1.25, 5.376, 5.685], [1.277, 1.794, 5.687], [-2.502, 6.241, 5.694], [-2.492, 3.616, 6.811], [0.011, 3.582, 6.816], [-1.228, 4.37, 6.87], [1.221, 4.41, 6.89], [-3.715, 4.453, 6.944], [0.004, 0.035, 6.974], [-0.04, 4.252, 8.728], [-2.696, 5.996, 8.76], [-0.094, 1.59, 8.814], [-2.672, 3.352, 8.942], [-1.368, 2.443, 11.133], [-3.904, 4.228, 11.148], [1.152, 3.334, 11.199], [-1.378, 5.117, 11.237], [-0.126, 1.556, 13.513], [-2.641, 3.333, 13.522], [-2.649, 5.996, 13.534], [-0.117, 4.226, 13.53], [1.129, 3.34, 15.866], [-1.386, 5.116, 15.856], [-3.913, 4.219, 15.846], [-1.379, 2.449, 15.848]]}, "structure_relaxed_in_r2scan": {"lattice_angstrom": [[2.518, 3.561, 0.0], [-5.035, 3.561, 0.0], [2.508, -0.015, 29.35]], "species": ["Sc", "Sc", "Ru", "Ru", "Sc", "Sc", "Ru", "Ru", "C", "C", "C", "C", "C", "C", "C", "C", "C", "C", "C", "C", "C", "C", "C", "C", "C", "C", "C", "C", "C", "C", "C", "C", "C", "C", "C", "C", "C", "C", "C", "C", "C", "C", "C", "C", "C", "C", "C", "C", "C", "C", "C", "C", "C", "C", "C", "C", "C", "C", "C", "C", "C", "C", "C", "C", "C", "C", "C", "C", "C", "C", "C", "C", "C", "C", "C", "C", "C", "C", "C", "C", "Ru", "Ru", "Sc", "Sc", "Ru", "Ru", "Sc", "Sc", "Sc", "Sc", "Ru", "Ru", "Sc", "Sc", "Ru", "Ru"], "cartesian_positions_angstrom": [[-2.644, 6.895, -11.223], [-0.118, 5.124, -11.165], [-0.156, 2.45, -11.124], [-2.624, 4.229, -11.143], [-3.945, 5.118, -8.933], [-1.347, 3.397, -8.79], [1.083, 4.214, -8.772], [-1.293, 6.034, -8.734], [-1.256, 1.814, -6.944], [0.052, 2.659, -6.933], [-2.55, 2.626, -6.875], [-2.5, 6.178, -6.868], [-1.264, 5.375, -6.81], [1.281, 1.852, -6.768], [0.016, 3.572, -5.679], [0.002, 0.033, -5.679], [-1.251, 0.903, -5.683], [-2.523, 3.567, -5.673], [-1.259, 4.409, -5.672], [-3.77, 4.442, -5.657], [-1.257, 1.791, -4.408], [0.007, 2.677, -4.41], [-2.518, 6.234, -4.412], [-2.522, 2.668, -4.41], [-1.26, 5.34, -4.404], [-3.778, 5.346, -4.39], [-2.518, 3.561, -3.147], [-1.259, 4.451, -3.147], [-2.518, 7.121, -3.147], [-3.777, 4.451, -3.147], [0.0, 3.561, -3.147], [-1.259, 0.89, -3.147], [-1.259, 5.341, -1.888], [-2.518, 2.67, -1.888], [-3.777, 5.341, -1.888], [-2.518, 6.231, -1.888], [-1.259, 1.78, -1.888], [0.0, 2.67, -1.888], [-2.518, 3.561, -0.629], [-1.259, 4.451, -0.629], [-2.518, 7.121, -0.629], [-3.777, 4.451, -0.629], [0.0, 3.561, -0.629], [1.259, 4.451, -0.629], [-1.259, 5.341, 0.629], [-2.518, 2.67, 0.629], [-3.777, 5.341, 0.629], [-2.518, 6.231, 0.629], [-1.259, 1.78, 0.629], [0.0, 2.67, 0.629], [-2.518, 3.561, 1.888], [-1.259, 4.451, 1.888], [-2.518, 7.121, 1.888], [-3.777, 4.451, 1.888], [0.0, 3.561, 1.888], [1.259, 4.451, 1.888], [-1.259, 5.341, 3.147], [-2.518, 2.67, 3.147], [-3.777, 5.341, 3.147], [-2.518, 6.231, 3.147], [-1.259, 1.78, 3.147], [0.0, 2.67, 3.147], [-2.52, 3.566, 4.389], [-0.002, 3.557, 4.406], [-1.258, 4.453, 4.411], [1.25, 4.449, 4.414], [-3.773, 4.452, 4.408], [-0.004, 0.01, 4.408], [-2.525, 2.66, 5.656], [-0.008, 2.626, 5.671], [-1.276, 1.789, 5.677], [-1.269, 5.371, 5.68], [1.266, 1.789, 5.677], [-2.521, 6.243, 5.683], [-2.51, 3.63, 6.768], [-0.019, 3.591, 6.812], [-1.256, 4.396, 6.872], [1.212, 4.404, 6.877], [-3.737, 4.439, 6.933], [-0.011, 0.032, 6.945], [-0.042, 4.233, 8.741], [-2.704, 5.979, 8.765], [-0.098, 1.598, 8.796], [-2.693, 3.317, 8.93], [-1.373, 2.43, 11.146], [-3.939, 4.213, 11.124], [1.134, 3.326, 11.169], [-1.393, 5.097, 11.223], [-0.136, 1.55, 13.513], [-2.658, 3.333, 13.508], [-2.66, 5.997, 13.499], [-0.137, 4.226, 13.523], [1.122, 3.332, 15.842], [-1.4, 5.114, 15.844], [-3.92, 4.217, 15.854], [-1.396, 2.447, 15.83]]}}, {"contact_face": "(100)", "contact_strains_percent": [5.8, -0.3], "area_angstrom2": 53.8, "formula": "C158Ru20Sc25", "electron_barrier_eV": 4.17, "hole_barrier_eV": 1.12, "interface_energy_J_per_m2": 3.31, "k_mesh": [4, 4, 1], "largest_force_eV_per_angstrom": 0.336, "relaxation_settled": true, "thickest_mixed_layer_angstrom": 0.0, "contact_atoms": 45, "contact_atoms_over_3.6_angstrom_from_the_semiconductors": 29, "structure_from_the_learned_potential": {"lattice_angstrom": [[0.0, 7.121, 0.0], [-7.553, 0.0, 0.0], [-2.527, 0.002, 31.492]], "species": ["Sc", "Sc", "Sc", "Sc", "Sc", "Ru", "Ru", "Ru", "Ru", "Ru", "Sc", "Sc", "Sc", "Sc", "Sc", "C", "C", "C", "C", "C", "C", "C", "C", "C", "C", "C", "C", "C", "C", "C", "C", "C", "C", "C", "C", "C", "C", "C", "C", "C", "C", "C", "C", "C", "C", "C", "C", "C", "C", "C", "C", "C", "C", "C", "C", "C", "C", "C", "C", "C", "C", "C", "C", "C", "C", "C", "C", "C", "C", "C", "C", "C", "C", "C", "C", "C", "C", "C", "C", "C", "C", "C", "C", "C", "C", "C", "C", "C", "C", "C", "C", "C", "C", "C", "C", "C", "C", "C", "C", "C", "C", "C", "C", "C", "C", "C", "C", "C", "C", "C", "C", "C", "C", "C", "C", "C", "C", "C", "C", "C", "C", "C", "C", "C", "C", "C", "C", "C", "C", "C", "C", "C", "C", "C", "C", "C", "C", "C", "C", "C", "C", "C", "C", "C", "C", "C", "C", "C", "C", "C", "C", "C", "C", "C", "C", "C", "C", "C", "C", "C", "C", "C", "C", "C", "C", "C", "C", "C", "C", "C", "C", "C", "C", "Sc", "Sc", "Sc", "Sc", "Sc", "Ru", "Ru", "Ru", "Ru", "Ru", "Sc", "Sc", "Sc", "Sc", "Sc", "Ru", "Ru", "Ru", "Ru", "Ru", "Sc", "Sc", "Sc", "Sc", "Sc", "Ru", "Ru", "Ru", "Ru", "Ru"], "cartesian_positions_angstrom": [[-3.498, 4.22, -13.283], [-5.013, 7.056, -13.273], [-6.519, 2.776, -13.246], [-1.972, 1.371, -13.24], [-0.465, 5.64, -13.235], [-4.269, 2.066, -11.738], [-1.195, 3.504, -11.694], [-7.314, 0.639, -11.67], [-5.82, 4.907, -11.656], [-2.668, 6.378, -11.434], [-3.601, 4.164, -10.172], [-5.074, 0.006, -10.172], [-0.389, 5.5, -9.992], [-6.404, 2.716, -9.986], [-2.161, 1.62, -9.99], [-2.675, 6.289, -9.512], [-5.033, 3.657, -8.214], [-6.275, 0.837, -8.221], [-2.534, 7.091, -8.212], [-0.015, 3.656, -8.206], [-2.524, 3.583, -8.187], [-7.527, 0.022, -8.183], [-1.225, 0.817, -8.168], [-3.793, 0.833, -8.159], [-6.302, 4.429, -8.154], [-1.29, 4.416, -8.13], [-5.027, 0.053, -8.049], [-3.765, 4.424, -8.044], [-5.03, 2.657, -6.969], [-6.291, 1.803, -6.966], [-3.767, 1.792, -6.956], [0.003, 2.656, -6.961], [-2.517, 2.642, -6.944], [-6.295, 5.36, -6.932], [-1.254, 1.776, -6.954], [0.007, 6.21, -6.941], [-1.265, 5.352, -6.928], [-5.04, 6.213, -6.9], [-3.782, 5.353, -6.89], [-2.523, 6.213, -6.909], [-5.038, 3.552, -5.684], [-6.298, 0.896, -5.677], [-6.3, 4.438, -5.673], [-1.26, 0.883, -5.676], [-3.78, 0.893, -5.665], [-0.004, 3.55, -5.681], [-1.26, 4.443, -5.661], [-2.523, 0.0, -5.672], [-2.516, 3.551, -5.675], [-7.552, 0.001, -5.674], [-5.04, 7.122, -5.648], [-3.776, 4.442, -5.643], [-3.781, 1.788, -4.406], [-6.295, 5.34, -4.408], [-1.262, 1.773, -4.414], [-6.301, 1.785, -4.41], [-2.515, 2.67, -4.409], [-2.511, 6.233, -4.402], [-5.043, 2.673, -4.413], [-1.256, 5.337, -4.407], [-7.552, 6.232, -4.407], [-0.009, 2.668, -4.409], [-3.772, 5.341, -4.397], [-5.035, 6.23, -4.396], [0.0, 0.0, -3.147], [-1.259, 4.451, -3.147], [0.0, 3.561, -3.147], [-1.259, 0.89, -3.147], [-5.036, 0.0, -3.147], [-6.294, 4.451, -3.147], [-5.036, 3.561, -3.147], [-6.294, 0.89, -3.147], [-2.518, 0.0, -3.147], [-3.777, 4.451, -3.147], [-2.518, 3.561, -3.147], [-3.777, 0.89, -3.147], [-6.294, 1.78, -1.888], [0.0, 6.231, -1.888], [-6.294, 5.341, -1.888], [0.0, 2.67, -1.888], [-3.777, 1.78, -1.888], [-5.036, 6.231, -1.888], [-3.777, 5.341, -1.888], [-5.036, 2.67, -1.888], [-1.259, 1.78, -1.888], [-2.518, 6.231, -1.888], [-1.259, 5.341, -1.888], [-2.518, 2.67, -1.888], [-5.036, 3.561, -0.629], [-6.294, 0.89, -0.629], [-5.036, 0.0, -0.629], [-6.294, 4.451, -0.629], [-2.518, 3.561, -0.629], [-3.777, 0.89, -0.629], [-2.518, 0.0, -0.629], [-3.777, 4.451, -0.629], [0.0, 3.561, -0.629], [-1.259, 0.89, -0.629], [0.0, 0.0, -0.629], [-1.259, 4.451, -0.629], [-3.777, 5.341, 0.629], [-5.036, 2.67, 0.629], [-3.777, 1.78, 0.629], [-5.036, 6.231, 0.629], [-1.259, 5.341, 0.629], [-2.518, 2.67, 0.629], [-1.259, 1.78, 0.629], [-2.518, 6.231, 0.629], [-6.294, 5.341, 0.629], [-7.553, 2.67, 0.629], [-6.294, 1.78, 0.629], [-7.553, 6.231, 0.629], [-2.518, 0.0, 1.888], [-3.777, 4.451, 1.888], [-2.518, 3.561, 1.888], [-3.777, 0.89, 1.888], [0.0, 0.0, 1.888], [-1.259, 4.451, 1.888], [0.0, 3.561, 1.888], [-1.259, 0.89, 1.888], [-5.036, 0.0, 1.888], [-6.294, 4.451, 1.888], [-5.036, 3.561, 1.888], [-6.294, 0.89, 1.888], [-1.259, 1.78, 3.147], [-2.518, 6.231, 3.147], [-1.259, 5.341, 3.147], [-2.518, 2.67, 3.147], [-6.294, 1.78, 3.147], [-7.553, 6.231, 3.147], [-6.294, 5.341, 3.147], [-7.553, 2.67, 3.147], [-3.777, 1.78, 3.147], [-5.036, 6.231, 3.147], [-3.777, 5.341, 3.147], [-5.036, 2.67, 3.147], [-0.004, 0.003, 4.391], [-6.291, 4.448, 4.387], [-3.772, 4.448, 4.404], [-5.03, 3.56, 4.402], [-2.513, 0.003, 4.406], [-3.767, 0.893, 4.404], [-6.294, 0.888, 4.403], [-2.517, 3.554, 4.418], [-5.03, 0.009, 4.413], [0.004, 3.554, 4.414], [-1.258, 4.436, 4.405], [-1.261, 0.895, 4.414], [-6.286, 5.362, 5.633], [-7.55, 6.214, 5.642], [-5.026, 6.217, 5.647], [-3.768, 5.362, 5.665], [-2.497, 6.222, 5.679], [-1.251, 5.359, 5.669], [-5.032, 2.656, 5.676], [-3.776, 1.781, 5.685], [-6.278, 1.797, 5.69], [-2.519, 2.657, 5.699], [0.009, 2.657, 5.698], [-1.257, 1.811, 5.697], [-6.287, 4.43, 6.786], [-7.542, 0.054, 6.792], [-3.812, 4.421, 6.864], [-1.26, 4.43, 6.892], [-6.31, 0.839, 6.897], [-3.745, 0.829, 6.902], [-2.499, 0.033, 6.92], [-5.046, 3.587, 6.927], [-2.532, 3.665, 6.938], [0.005, 3.652, 6.951], [-1.238, 0.838, 6.953], [-5.049, 7.096, 6.948], [-5.185, 6.3, 8.252], [-1.365, 2.722, 8.724], [-4.667, 1.632, 8.728], [-2.896, 5.506, 8.727], [-6.106, 4.174, 8.914], [-0.029, 0.009, 8.916], [-5.177, 6.394, 10.178], [-0.776, 4.916, 10.4], [-2.267, 0.654, 10.411], [-3.706, 3.515, 10.439], [-6.781, 2.078, 10.473], [-2.977, 5.65, 11.973], [-4.486, 1.381, 11.979], [-1.478, 2.786, 11.986], [-7.525, 7.066, 12.013], [-6.013, 4.229, 12.02], [-5.241, 6.361, 13.497], [-3.742, 3.506, 13.534], [-2.236, 0.659, 13.53], [-0.718, 4.93, 13.532], [-6.763, 2.083, 13.544], [-6.003, 4.224, 15.115], [-4.504, 1.368, 15.114], [-2.99, 5.643, 15.114], [-1.481, 2.795, 15.115], [-7.522, 7.07, 15.115], [-5.249, 6.358, 16.732], [-3.748, 3.502, 16.697], [-2.245, 0.655, 16.7], [-0.726, 4.926, 16.7], [-6.77, 2.078, 16.687]]}, "structure_relaxed_in_r2scan": {"lattice_angstrom": [[0.0, 7.121, 0.0], [-7.553, 0.0, 0.0], [-2.509, 0.02, 31.406]], "species": ["Sc", "Sc", "Sc", "Sc", "Sc", "Ru", "Ru", "Ru", "Ru", "Ru", "Sc", "Sc", "Sc", "Sc", "Sc", "C", "C", "C", "C", "C", "C", "C", "C", "C", "C", "C", "C", "C", "C", "C", "C", "C", "C", "C", "C", "C", "C", "C", "C", "C", "C", "C", "C", "C", "C", "C", "C", "C", "C", "C", "C", "C", "C", "C", "C", "C", "C", "C", "C", "C", "C", "C", "C", "C", "C", "C", "C", "C", "C", "C", "C", "C", "C", "C", "C", "C", "C", "C", "C", "C", "C", "C", "C", "C", "C", "C", "C", "C", "C", "C", "C", "C", "C", "C", "C", "C", "C", "C", "C", "C", "C", "C", "C", "C", "C", "C", "C", "C", "C", "C", "C", "C", "C", "C", "C", "C", "C", "C", "C", "C", "C", "C", "C", "C", "C", "C", "C", "C", "C", "C", "C", "C", "C", "C", "C", "C", "C", "C", "C", "C", "C", "C", "C", "C", "C", "C", "C", "C", "C", "C", "C", "C", "C", "C", "C", "C", "C", "C", "C", "C", "C", "C", "C", "C", "C", "C", "C", "C", "C", "C", "C", "C", "C", "Sc", "Sc", "Sc", "Sc", "Sc", "Ru", "Ru", "Ru", "Ru", "Ru", "Sc", "Sc", "Sc", "Sc", "Sc", "Ru", "Ru", "Ru", "Ru", "Ru", "Sc", "Sc", "Sc", "Sc", "Sc", "Ru", "Ru", "Ru", "Ru", "Ru"], "cartesian_positions_angstrom": [[-3.515, 4.126, -13.23], [-5.048, 6.965, -13.239], [-6.551, 2.679, -13.167], [-2.004, 1.265, -13.162], [-0.472, 5.554, -13.185], [-4.288, 1.949, -11.685], [-1.223, 3.403, -11.664], [-7.354, 0.559, -11.624], [-5.811, 4.813, -11.662], [-2.69, 6.287, -11.393], [-3.621, 4.113, -10.166], [-5.128, -0.115, -10.18], [-0.371, 5.359, -9.99], [-6.362, 2.633, -9.881], [-2.242, 1.549, -9.915], [-2.655, 6.204, -9.443], [-5.036, 3.661, -8.208], [-6.28, 0.822, -8.206], [-2.535, 7.071, -8.193], [-0.023, 3.678, -8.21], [-2.53, 3.597, -8.163], [-7.539, 0.023, -8.152], [-1.226, 0.799, -8.137], [-3.796, 0.833, -8.153], [-6.298, 4.459, -8.134], [-1.305, 4.437, -8.094], [-5.034, 0.053, -8.032], [-3.766, 4.433, -8.029], [-5.032, 2.675, -6.97], [-6.29, 1.809, -6.968], [-3.775, 1.792, -6.96], [-0.007, 2.664, -6.976], [-2.524, 2.652, -6.949], [-6.299, 5.364, -6.92], [-1.262, 1.781, -6.953], [-0.002, 6.212, -6.932], [-1.27, 5.353, -6.905], [-5.041, 6.215, -6.901], [-3.778, 5.362, -6.887], [-2.522, 6.223, -6.884], [-5.037, 3.563, -5.68], [-6.297, 0.896, -5.678], [-6.301, 4.44, -5.668], [-1.257, 0.895, -5.663], [-3.779, 0.896, -5.666], [-0.005, 3.557, -5.682], [-1.261, 4.445, -5.65], [-2.518, 0.009, -5.66], [-2.513, 3.552, -5.667], [-7.556, 0.009, -5.674], [-5.035, 7.132, -5.652], [-3.771, 4.441, -5.647], [-3.778, 1.783, -4.408], [-6.297, 5.342, -4.407], [-1.259, 1.785, -4.406], [-6.29, 1.787, -4.413], [-2.519, 2.67, -4.407], [-2.524, 6.229, -4.4], [-5.033, 2.675, -4.416], [-1.259, 5.345, -4.401], [-7.552, 6.234, -4.41], [0.002, 2.668, -4.414], [-3.785, 5.338, -4.401], [-5.041, 6.234, -4.401], [0.0, 0.0, -3.147], [-1.259, 4.451, -3.147], [0.0, 3.561, -3.147], [-1.259, 0.89, -3.147], [-5.036, 0.0, -3.147], [-6.294, 4.451, -3.147], [-5.036, 3.561, -3.147], [-6.294, 0.89, -3.147], [-2.518, 0.0, -3.147], [-3.777, 4.451, -3.147], [-2.518, 3.561, -3.147], [-3.777, 0.89, -3.147], [-6.294, 1.78, -1.888], [0.0, 6.231, -1.888], [-6.294, 5.341, -1.888], [0.0, 2.67, -1.888], [-3.777, 1.78, -1.888], [-5.036, 6.231, -1.888], [-3.777, 5.341, -1.888], [-5.036, 2.67, -1.888], [-1.259, 1.78, -1.888], [-2.518, 6.231, -1.888], [-1.259, 5.341, -1.888], [-2.518, 2.67, -1.888], [-5.036, 3.561, -0.629], [-6.294, 0.89, -0.629], [-5.036, 0.0, -0.629], [-6.294, 4.451, -0.629], [-2.518, 3.561, -0.629], [-3.777, 0.89, -0.629], [-2.518, 0.0, -0.629], [-3.777, 4.451, -0.629], [0.0, 3.561, -0.629], [-1.259, 0.89, -0.629], [0.0, 0.0, -0.629], [-1.259, 4.451, -0.629], [-3.777, 5.341, 0.629], [-5.036, 2.67, 0.629], [-3.777, 1.78, 0.629], [-5.036, 6.231, 0.629], [-1.259, 5.341, 0.629], [-2.518, 2.67, 0.629], [-1.259, 1.78, 0.629], [-2.518, 6.231, 0.629], [-6.294, 5.341, 0.629], [-7.553, 2.67, 0.629], [-6.294, 1.78, 0.629], [-7.553, 6.231, 0.629], [-2.518, 0.0, 1.888], [-3.777, 4.451, 1.888], [-2.518, 3.561, 1.888], [-3.777, 0.89, 1.888], [0.0, 0.0, 1.888], [-1.259, 4.451, 1.888], [0.0, 3.561, 1.888], [-1.259, 0.89, 1.888], [-5.036, 0.0, 1.888], [-6.294, 4.451, 1.888], [-5.036, 3.561, 1.888], [-6.294, 0.89, 1.888], [-1.259, 1.78, 3.147], [-2.518, 6.231, 3.147], [-1.259, 5.341, 3.147], [-2.518, 2.67, 3.147], [-6.294, 1.78, 3.147], [-7.553, 6.231, 3.147], [-6.294, 5.341, 3.147], [-7.553, 2.67, 3.147], [-3.777, 1.78, 3.147], [-5.036, 6.231, 3.147], [-3.777, 5.341, 3.147], [-5.036, 2.67, 3.147], [-0.002, 0.012, 4.392], [-6.292, 4.438, 4.386], [-3.777, 4.442, 4.396], [-5.033, 3.549, 4.409], [-2.51, 0.003, 4.414], [-3.765, 0.889, 4.403], [-6.297, 0.895, 4.408], [-2.516, 3.559, 4.417], [-5.032, 0.011, 4.406], [-0.002, 3.555, 4.417], [-1.26, 4.446, 4.415], [-1.26, 0.901, 4.421], [-6.292, 5.351, 5.633], [-7.546, 6.215, 5.641], [-5.04, 6.22, 5.628], [-3.789, 5.348, 5.653], [-2.517, 6.203, 5.67], [-1.252, 5.365, 5.671], [-5.032, 2.644, 5.69], [-3.772, 1.77, 5.696], [-6.286, 1.786, 5.706], [-2.523, 2.664, 5.711], [0.008, 2.668, 5.708], [-1.254, 1.808, 5.715], [-6.282, 4.422, 6.775], [-7.551, 0.048, 6.776], [-3.822, 4.426, 6.839], [-1.26, 4.447, 6.877], [-6.311, 0.824, 6.897], [-3.741, 0.791, 6.881], [-2.502, 0.012, 6.892], [-5.048, 3.585, 6.908], [-2.539, 3.668, 6.953], [0.004, 3.647, 6.951], [-1.245, 0.814, 6.949], [-5.05, 7.062, 6.938], [-5.17, 6.2, 8.19], [-1.324, 2.626, 8.626], [-4.755, 1.543, 8.658], [-2.886, 5.35, 8.733], [-6.134, 4.107, 8.912], [-0.09, -0.121, 8.927], [-5.203, 6.287, 10.138], [-0.771, 4.813, 10.408], [-2.314, 0.56, 10.368], [-3.735, 3.403, 10.409], [-6.801, 1.948, 10.428], [-2.983, 5.56, 11.93], [-4.516, 1.27, 11.906], [-1.51, 2.684, 11.912], [-7.559, 6.972, 11.985], [-6.027, 4.132, 11.976], [-5.266, 6.279, 13.459], [-3.772, 3.427, 13.496], [-2.25, 0.577, 13.497], [-0.744, 4.844, 13.507], [-6.786, 2.007, 13.505], [-6.021, 4.153, 15.076], [-4.518, 1.293, 15.075], [-3.008, 5.57, 15.076], [-1.51, 2.716, 15.076], [-7.542, 6.996, 15.076], [-5.265, 6.287, 16.693], [-3.771, 3.433, 16.656], [-2.248, 0.584, 16.655], [-0.743, 4.851, 16.645], [-6.785, 2.013, 16.646]]}}], "notes_on_the_results": {"notes": ["the search could add or remove atoms at the chemical potentials given, as if from a reservoir, and the interface energy includes what that gained; had the two crystals been their only source, with pure elements left over, the same cells would give 3.52 J/m², or less if those elements reacted in turn"]}, "run_times": ["structure search with the learned potential PET-MAD, 2 runs (96 to 203 atoms): 600 to 1,393 s each on 16 vCPUs (AMD EPYC).", "r²SCAN relaxation in our DFT code, 2 runs (96 to 203 atoms): 248 to 312 s each on 16 vCPUs (AMD EPYC).", "r²SCAN single point in our DFT code (96 atoms): 87 s on 16 vCPUs (AMD EPYC).", "r²SCAN single point in our DFT code (203 atoms): 154 s on 16 vCPUs (Intel Xeon)."]}